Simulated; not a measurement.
{"subject": "A step of wet etching: the Si–N bond of Si(OH)₃–NHSiH₃, attacked in water by HF, with 1 further water molecule", "context": "The cluster is a free molecule that stands for one site of silicon nitride, with no lattice to hold it. The etchant is met in dilute HF. Clusters and etchants are crossed systematically, so this needn't be a workable etch, and one step's rate isn't a film's etch rate.", "cluster_smiles": "O[Si:1](O)(O)[NH:2][SiH3]", "etchant_smiles": "[FH:3]", "numbered_atoms": "1 is the centre, 2 leaves it, and 3 or an atom like it attacks. Protons on N, O, S and halogens are free to move, so the names are of the starting forms.", "total_charge": 0, "method": {"search": "A learned potential (OrbMol-v2), with a correction for the solvent that we fitted to DFT, searched at random for the complexes, intermediates and saddles, with protons passing directly or by way of the other molecules. It kept only paths on which the named etchant breaks the named bond, though a water may bind the centre too, and which leave the cluster's other bonds whole. So an attack by another of the molecules, on another bond or on a capping group may be faster. Most of that search ran on a quicker network that we taught to copy the potential, which then refined the lowest. All structures are closed shells, so no path by way of radicals, or of the solid's own electrons and holes, was searched.", "structures_and_vibrations": "B3LYP-D4 in PySCF, in a C-PCM continuum of water with SMD's radii (but at least 2 Å for metals), then converged the lowest candidates, followed each saddle downhill to both its ends by relaxations in short steps, and gave the vibrations, by differences of its forces. Its basis is def2-SVP on H to F, and def2-TZVP on heavier atoms without the main groups' f functions, with diffuse functions on N, chalcogens and halogens. Every structure, vibration and energy here is from DFT or beyond. ", "energies": "Final energies are single points by PySCF, in the def2-TZVPD basis with density fitting, in SMD's continuum of water at 25 °C, with SMD18's radii for Br and I and at least 2 Å for each metal. Elements past Kr have def2's scalar-relativistic core potentials, and there is no other relativity, no spin–orbit coupling and no counterpoise correction. The second continuum is C-PCM, with 1.2 times the van der Waals radii (1.32 Å for H, and at least 2.4 Å for metals) and no surface tensions. The values in a vacuum are on the same structures. There most ions with two or more negative charges don't bind their last electrons, which only the basis holds in. CCSD(T) is a composite estimate of its basis limit in a vacuum, with ωB97M-V's solvation energy added: Hartree–Fock in quadruple zeta, MP2's correlation extrapolated from triple and quadruple zeta (both by PySCF), and Psi4's DLPNO-CCSD(T) less its local MP2 in triple zeta, with its normal cut-offs, but for a tight one on pairs and looser ones on triples. The bases are jun-cc-pV(n+d)Z for H, B to F and Al to Cl, cc-pwCVnZ for the d block, and aug-cc-pwCVnZ less its highest diffuse shell for the heavier p block, with core potentials from Cu on. The d block's outer cores and the heavier p block's d shells are correlated, and other cores are frozen. On 14 small reactions of ours, the local approximation was 0.014 eV (0.6% of their mean size) from canonical CCSD(T) on average, and at most 0.04 eV (3%), and bound every complex a little too weakly.", "charges_and_bond_orders": "Charges, Wiberg's bond orders (both in intrinsic atomic orbitals) and frontier levels are ωB97M-V's in SMD. Atoms are numbered by their lines in that point's own structure, and angles are in degrees.", "free_energies": "A free energy adds to each method's energy the zero-point and thermal terms of a rigid rotor and harmonic oscillator, with Grimme's free-rotor entropy for soft modes, at 1 mol/L. Each state is the lowest arrangement that was found for it, with no symmetry number or entropy of conformers, so values are for one bond. Changes of conformer and of hydrogen bonds, the moves of protons away from an intermediate's centre or within the reactants' and products' complexes, and a metal's uptake of water are all taken to be fast.", "barriers_and_rates": "The barrier is the largest rise in free energy along the path, from the separate reactants, their complex, or any intermediate that is reached before that rise's top. B3LYP-D4, with estimated thermal terms, judges which minima off the path are so reached. But where such a minimum seemed deep enough to raise the barrier, and its way in lay within about 30 kJ/mol of that top, ωB97M-V at 25 °C settles it for all methods. Every method's barrier is along the path that is lowest by ωB97M-V, which needn't be its own lowest. Rates are Eyring's, with no tunnelling or recrossing. The continuum is that of pure water at 25 °C at every temperature, which is a rough stand-in for a hot or concentrated bath, and its own entropy is counted in the energy. Bringing molecules together costs a gas's entropy here, so a barrier from the separate reactants probably grows too fast with temperature, by roughly 15 kJ/mol in 100 K, and these rates give no reliable activation energy."}, "known_errors": "These calculations missed their check against measurements, in every method. On 31 measured rates of molecules in water, ωB97M-V's barriers are 13 kJ/mol (17%) off on average, which is over a hundredfold in rate. It orders 49 of 53 clearly different pairs of molecules' rates rightly, but its differences are about as far off as the measured ones are large. Against 19 etch rates of Si, Ge and their compounds, each taken as one site's barrier, it's 27 kJ/mol (30%) off, and orders only 16 of 21 clear pairs rightly, so it doesn't predict selectivities. Its 22 activation energies are 30 kJ/mol (51%) too low on average. No molecule tested an oxidation, fluoride's attack on Si, or any bond of Si or Ge but Si–O, and nothing tested HfO₂, ZrO₂, a low-k film or any III–V compound but AlN. For Si–N bonds, ωB97M-V's barriers are 38 kJ/mol (40%) too low on average against six etch rates of silicon nitride, and they wrongly make it faster than silica in dilute HF. In our own tests, three new searches in place of the one, with an earlier and less thorough way of following them up, moved 102 barriers by 4 kJ/mol (6%) on average, 13 of them by over 10, and by at most 26. Converging and vibrating the structures again in a triple-zeta basis on every atom moved 21 smaller cases' barriers by 1.2 kJ/mol (1.4%) on average, and by at most 4. The forces leave out the grid's response. Adding it, on a finer grid, moved 34 structures' free energies by 0.3 kJ/mol on average (0.4% of a typical barrier), and by at most 3.", "separate_reactants": {"about": "The zero of every level is the cluster alone at 1 mol/L, and the etchant together with its waters at 1 mol/L, each in the continuum.", "cluster": {"centre": "Si2", "centre's_charge": 1.91, "centre's_neighbours": [{"atoms": "Si2–N5", "group": "NH(Si), which leaves", "length_ang": 1.702, "bond_order": 0.78, "charge": -1.22, "hydrogen_bonds_accepted": 0}, {"atoms": "Si2–O1", "group": "OH", "length_ang": 1.643, "bond_order": 0.74, "charge": -0.91, "hydrogen_bonds_accepted": 0, "angle_from_the_leaving_atom": 114}, {"atoms": "Si2–O3", "group": "OH", "length_ang": 1.643, "bond_order": 0.74, "charge": -0.91, "hydrogen_bonds_accepted": 0, "angle_from_the_leaving_atom": 103}, {"atoms": "Si2–O4", "group": "OH", "length_ang": 1.643, "bond_order": 0.74, "charge": -0.91, "hydrogen_bonds_accepted": 0, "angle_from_the_leaving_atom": 115}], "highest_filled_eV": -9.897, "lowest_empty_eV": 0.642}, "etchant_with_its_waters": {"molecules": "HF + H₂O", "highest_filled_eV": -12.33}}, "mechanism": "associative: the centre takes a new group, and the bond breaks afterwards", "lowest_path_found": [{"point": "the reactants' complex", "molecules": "Si₂H₇NO₃ + HF + H₂O", "free_energy_at_25_C_kJ_per_mol": {"ωB97M-V": 23.3, "PBE0-D3(BJ)": 19.0, "r²SCAN-D4": 16.6, "LC-ωPBE-D3(BJ)": 24.9, "CCSD(T)": 25.7, "ωB97M-V in C-PCM": 23.3}, "energy_without_thermal_terms_by_ωB97M-V_kJ_per_mol": -24.5, "centre": "Si2", "centre's_charge": 1.91, "centre's_neighbours": [{"atoms": "Si2–N5", "group": "NH(Si), which leaves", "length_ang": 1.702, "bond_order": 0.79, "charge": -1.21, "hydrogen_bonds_accepted": 0}, {"atoms": "Si2–O1", "group": "OH", "length_ang": 1.658, "bond_order": 0.69, "charge": -0.88, "hydrogen_bonds_accepted": 1, "angle_from_the_leaving_atom": 115}, {"atoms": "Si2–O3", "group": "OH", "length_ang": 1.643, "bond_order": 0.75, "charge": -0.91, "hydrogen_bonds_accepted": 0, "angle_from_the_leaving_atom": 110}, {"atoms": "Si2–O4", "group": "OH", "length_ang": 1.63, "bond_order": 0.77, "charge": -0.92, "hydrogen_bonds_accepted": 0, "angle_from_the_leaving_atom": 106}]}, {"point": "saddle 1", "what": "Between the two ends of its descents, Si2–F7 forms.", "unstable_mode_per_cm": "197i", "that_mode_mostly_changes": ["Si2–F7"], "free_energy_at_25_C_kJ_per_mol": {"ωB97M-V": 61.7, "PBE0-D3(BJ)": 63.7, "r²SCAN-D4": 55.7, "LC-ωPBE-D3(BJ)": 63.3, "CCSD(T)": 70.2, "ωB97M-V in C-PCM": 65.5}, "energy_without_thermal_terms_by_ωB97M-V_kJ_per_mol": -0.3, "centre": "Si2", "centre's_charge": 1.91, "centre's_neighbours": [{"atoms": "Si2–N5", "group": "NH₂(Si), which leaves", "length_ang": 1.845, "bond_order": 0.52, "charge": -0.96, "hydrogen_bonds_accepted": 0}, {"atoms": "Si2–O1", "group": "OH", "length_ang": 1.63, "bond_order": 0.79, "charge": -0.9, "hydrogen_bonds_accepted": 0, "angle_from_the_leaving_atom": 113}, {"atoms": "Si2–O3", "group": "OH", "length_ang": 1.649, "bond_order": 0.72, "charge": -0.93, "hydrogen_bonds_accepted": 0, "angle_from_the_leaving_atom": 101}, {"atoms": "Si2–O4", "group": "OH", "length_ang": 1.621, "bond_order": 0.8, "charge": -0.91, "hydrogen_bonds_accepted": 0, "angle_from_the_leaving_atom": 110}, {"atoms": "Si2–F7", "group": "F", "length_ang": 2.342, "bond_order": 0.17, "charge": -0.73, "hydrogen_bonds_accepted": 1, "angle_from_the_leaving_atom": 74}]}, {"point": "intermediate 1", "what": "an adduct", "molecules": "Si₂H₈NO₃F + H₂O", "free_energy_at_25_C_kJ_per_mol": {"ωB97M-V": -18.3, "PBE0-D3(BJ)": -12.3, "r²SCAN-D4": -19.6, "LC-ωPBE-D3(BJ)": -15.9, "CCSD(T)": -16.3, "ωB97M-V in C-PCM": -14.8}, "energy_without_thermal_terms_by_ωB97M-V_kJ_per_mol": -80.3, "centre": "Si2", "centre's_charge": 1.91, "centre's_neighbours": [{"atoms": "Si2–N5", "group": "NH₂(Si), which leaves", "length_ang": 1.98, "bond_order": 0.41, "charge": -0.94, "hydrogen_bonds_accepted": 0}, {"atoms": "Si2–O1", "group": "OH", "length_ang": 1.674, "bond_order": 0.68, "charge": -0.89, "hydrogen_bonds_accepted": 1, "angle_from_the_leaving_atom": 87}, {"atoms": "Si2–O3", "group": "OH", "length_ang": 1.666, "bond_order": 0.71, "charge": -0.92, "hydrogen_bonds_accepted": 0, "angle_from_the_leaving_atom": 87}, {"atoms": "Si2–O4", "group": "OH", "length_ang": 1.666, "bond_order": 0.7, "charge": -0.91, "hydrogen_bonds_accepted": 0, "angle_from_the_leaving_atom": 86}, {"atoms": "Si2–F7", "group": "F", "length_ang": 1.704, "bond_order": 0.52, "charge": -0.64, "hydrogen_bonds_accepted": 0, "angle_from_the_leaving_atom": 179}]}, {"point": "saddle 2", "what": "Between the two ends of its descents, Si2–N5 breaks.", "unstable_mode_per_cm": "73i", "that_mode_mostly_changes": ["Si2–N5"], "free_energy_at_25_C_kJ_per_mol": {"ωB97M-V": -14.3, "PBE0-D3(BJ)": -5.9, "r²SCAN-D4": -16.5, "LC-ωPBE-D3(BJ)": -4.9, "CCSD(T)": -11.9, "ωB97M-V in C-PCM": -14.8}, "energy_without_thermal_terms_by_ωB97M-V_kJ_per_mol": -62.4, "centre": "Si2", "centre's_charge": 1.97, "centre's_neighbours": [{"atoms": "Si2–N5", "group": "NH₂(Si), which leaves", "length_ang": 2.734, "bond_order": 0.11, "charge": -1.01, "hydrogen_bonds_accepted": 0}, {"atoms": "Si2–O1", "group": "OH", "length_ang": 1.636, "bond_order": 0.75, "charge": -0.91, "hydrogen_bonds_accepted": 0, "angle_from_the_leaving_atom": 80}, {"atoms": "Si2–O3", "group": "OH", "length_ang": 1.619, "bond_order": 0.79, "charge": -0.93, "hydrogen_bonds_accepted": 0, "angle_from_the_leaving_atom": 82}, {"atoms": "Si2–O4", "group": "OH", "length_ang": 1.641, "bond_order": 0.73, "charge": -0.91, "hydrogen_bonds_accepted": 0, "angle_from_the_leaving_atom": 76}, {"atoms": "Si2–F7", "group": "F", "length_ang": 1.631, "bond_order": 0.58, "charge": -0.61, "hydrogen_bonds_accepted": 0, "angle_from_the_leaving_atom": 177}]}, {"point": "the products' complex", "molecules": "SiH₃O₃F + SiH₅N + H₂O", "free_energy_at_25_C_kJ_per_mol": {"ωB97M-V": -36.1, "PBE0-D3(BJ)": -38.3, "r²SCAN-D4": -45.0, "LC-ωPBE-D3(BJ)": -31.1, "CCSD(T)": -37.1, "ωB97M-V in C-PCM": -37.4}, "energy_without_thermal_terms_by_ωB97M-V_kJ_per_mol": -81.1, "centre": "Si2", "centre's_charge": 2.0, "centre's_neighbours": [{"atoms": "Si2–N5", "group": "NH₂(Si), which leaves", "length_ang": 3.698, "bond_order": 0, "charge": -0.99, "hydrogen_bonds_accepted": 1}, {"atoms": "Si2–O1", "group": "OH", "length_ang": 1.632, "bond_order": 0.75, "charge": -0.92, "hydrogen_bonds_accepted": 0}, {"atoms": "Si2–O3", "group": "OH", "length_ang": 1.614, "bond_order": 0.81, "charge": -0.95, "hydrogen_bonds_accepted": 0}, {"atoms": "Si2–O4", "group": "OH", "length_ang": 1.619, "bond_order": 0.79, "charge": -0.94, "hydrogen_bonds_accepted": 0}, {"atoms": "Si2–F7", "group": "F", "length_ang": 1.614, "bond_order": 0.61, "charge": -0.6, "hydrogen_bonds_accepted": 0}], "imaginary_modes_counted_as_real_per_cm": ["15i"]}], "barrier": {"at_25_C_kJ_per_mol": {"ωB97M-V": 61.7, "PBE0-D3(BJ)": 63.7, "r²SCAN-D4": 55.7, "LC-ωPBE-D3(BJ)": 63.3, "CCSD(T)": 70.2, "ωB97M-V in C-PCM": 65.5}, "range_over_the_methods_kJ_per_mol": 14.5, "that_range_as_percent_of_ωB97M-V's_barrier": 24, "by_ωB97M-V_it_runs": "from the separate reactants to saddle 1", "its_parts_by_ωB97M-V_kJ_per_mol": {"energy_in_a_vacuum": 1.6, "the_continuum": -1.9, "zero_point_energy": 15.9, "thermal_enthalpy": -3.1, "minus_T_times_entropy": 49.2}, "the_same_rise_by_the_structures'_B3LYP-D4_kJ_per_mol": 67.9}, "rates": [{"celsius": 25, "barrier_by_ωB97M-V_kJ_per_mol": 61.7, "log10_of_the_rate_per_second_with_1_mol_per_L_of_etchant": {"ωB97M-V": 2.0, "PBE0-D3(BJ)": 1.6, "r²SCAN-D4": 3.0, "LC-ωPBE-D3(BJ)": 1.7, "CCSD(T)": 0.5, "ωB97M-V in C-PCM": 1.3}, "log10_of_the_dilute_rate_constant_from_the_separate_reactants_by_ωB97M-V_L_per_mol_s": 2.0}, {"celsius": 80, "barrier_by_ωB97M-V_kJ_per_mol": 70.9, "log10_of_the_rate_per_second_with_1_mol_per_L_of_etchant": {"ωB97M-V": 2.4, "PBE0-D3(BJ)": 2.1, "r²SCAN-D4": 3.3, "LC-ωPBE-D3(BJ)": 2.1, "CCSD(T)": 1.1, "ωB97M-V in C-PCM": 1.8}}], "net_reaction": {"about": "That bond's reaction with the neutral reagent, between separate molecules in the continuum with no explicit water, each at 1 mol/L but for water, which is pure. Against eight measured equilibria, ωB97M-V's net reactions are 28 kJ/mol (109%) too favourable for the four in which HF replaces a borate's OH, and 6 (47%) off on average for the rest. Against the NBS tables (Wagman et al., J. Phys. Chem. Ref. Data 11, Suppl. 2, 1982), ωB97M-V in SMD hydrates a lone HF 14 kJ/mol (43%) too weakly, and a water 4 kJ/mol (16%) too strongly, which by itself makes the side with HF too high.", "smiles": "F + O[Si](O)(O)N[SiH3] >> N[SiH3] + O[Si](O)(O)F", "free_energy_at_25_C_kJ_per_mol": {"ωB97M-V": -71.6, "PBE0-D3(BJ)": -68.0, "r²SCAN-D4": -76.7, "LC-ωPBE-D3(BJ)": -66.6, "CCSD(T)": -71.5, "ωB97M-V in C-PCM": -73.3}, "energy_without_thermal_terms_by_ωB97M-V_kJ_per_mol": -62.4}, "other_saddles_or_held_points": {"about": "These are the structures' own B3LYP-D4 energies, with no thermal terms, above the reactants' complex. None is on the paths above.", "list": [{"between": ["the reactants' complex", "an adduct"], "is_a_saddle": true, "energy_kJ_per_mol": 57.8, "changing_bonds_ang": ["Si–F 2.06", "O–H 1.57", "F–H 1.37", "O–H 1.06", "O–H 1.03"]}, {"between": ["intermediate 1", "an adduct"], "is_a_saddle": true, "energy_kJ_per_mol": 59.1, "changing_bonds_ang": ["O–H 1.22", "N–H 1.67", "O–H 1.03", "O–H 1.20"]}]}, "starts_in_the_search": 10527, "series": ["Si–NHSiH₃, with NH₂ or OH on the centre, in which what changes is the number of OH groups on the centre", "Si–NHSiH₃, with OH or F on the centre, in which what changes is the number of F groups on the centre", "Si(OH)–NHSiH₃, with OH or NHSiH₃ on the centre, in which what changes is the number of NHSiH₃ groups on the centre", "Si(OH)₃ bound to N, in which what changes is the group that leaves", "Si(OH)₃ bound to SiH₃ through a bridge, in which what changes is the bridge", "Si(OH)₃–NHSiH₃ with each etchant"], "structures_ang": {"the separate cluster": ["O 0.000 -0.064 -2.437", "Si -0.489 0.270 -0.905", "O 0.130 1.678 -0.326", "O -2.114 0.338 -1.137", "N 0.019 -0.865 0.258", "Si 0.918 -0.615 1.723", "H 0.947 -0.204 -2.588", "H -0.049 2.507 -0.793", "H -2.675 0.465 -0.358", "H -0.240 -1.836 0.075", "H 2.266 -0.049 1.460", "H 1.068 -1.937 2.377", "H 0.219 0.311 2.650"], "the reactants' complex": ["O 0.185 1.441 0.075", "Si 0.707 -0.069 0.517", "O 1.525 0.188 1.919", "O -0.641 -0.976 0.653", "N 1.702 -0.856 -0.617", "Si 1.257 -1.849 -1.970", "F -2.965 0.169 1.576", "O -2.311 2.319 0.693", "H 0.845 2.142 -0.046", "H 2.010 -0.553 2.314", "H -2.750 1.098 1.204", "H 2.706 -0.717 -0.493", "H -0.011 -1.350 -2.555", "H 1.059 -3.275 -1.599", "H 2.342 -1.779 -2.980", "H -1.469 -0.606 1.024", "H -1.387 2.118 0.395", "H -2.804 2.555 -0.109"], "saddle 1": ["O 0.397 -0.066 -2.608", "Si 0.650 0.333 -1.048", "O 1.537 1.706 -1.262", "O 1.517 -0.530 0.014", "N -0.847 1.021 -0.217", "Si -0.739 1.263 1.601", "F -0.873 -1.441 -0.910", "O 0.419 -2.911 0.695", "H -0.204 -0.831 -2.666", "H 2.050 2.043 -0.514", "H 1.202 -1.414 0.337", "H -1.601 0.342 -0.416", "H -1.942 2.030 1.976", "H 0.506 2.015 1.837", "H -0.721 -0.088 2.183", "H -1.117 1.906 -0.671", "H -0.252 -2.477 0.090", "H 0.018 -2.902 1.577"], "intermediate 1": ["O 0.994 0.873 0.777", "Si 0.945 -0.785 0.549", "O 1.859 -1.462 -0.669", "O -0.226 -1.687 1.317", "N -0.429 -0.438 -0.833", "Si -2.098 -0.015 -0.276", "F 2.118 -1.079 1.749", "O -0.102 2.926 -0.727", "H 1.618 1.171 1.455", "H 2.725 -1.786 -0.383", "H 0.046 -2.072 2.164", "H -0.477 -1.282 -1.417", "H -2.733 0.772 -1.356", "H -2.822 -1.284 -0.075", "H -2.008 0.777 0.962", "H -0.068 0.288 -1.463", "H 0.338 2.239 -0.178", "H 0.318 2.845 -1.596"], "saddle 2": ["O -1.928 -0.197 -1.869", "Si -1.496 0.905 -0.739", "O -1.573 0.458 0.815", "O -0.272 1.910 -1.166", "N 0.706 -0.715 -0.720", "Si 2.030 0.090 0.091", "F -2.797 1.884 -0.825", "O -0.069 -1.374 2.135", "H -1.322 -0.934 -2.029", "H -0.988 -0.222 1.231", "H -0.499 2.848 -1.258", "H 0.404 -1.581 -0.270", "H 1.533 0.924 1.207", "H 2.710 0.946 -0.909", "H 3.025 -0.866 0.647", "H 0.907 -0.924 -1.701", "H 0.229 -1.006 2.982", "H -0.601 -2.148 2.378"], "the products' complex": ["O 0.623 2.775 1.809", "Si 1.160 1.773 0.638", "O 0.243 1.757 -0.690", "O 1.437 0.303 1.258", "N -1.004 -0.559 -1.248", "Si -2.297 -0.819 -0.100", "F 2.561 2.467 0.238", "O 1.628 -1.846 -0.353", "H -0.252 2.617 2.194", "H -0.253 0.902 -0.941", "H 1.536 -0.488 0.665", "H -1.285 -0.569 -2.231", "H -3.361 0.171 -0.391", "H -1.740 -0.590 1.254", "H -2.887 -2.183 -0.147", "H -0.196 -1.184 -1.138", "H 1.685 -2.691 0.122", "H 2.402 -1.836 -0.938"]}, "run_times": ["search by a learned potential (OrbMol-v2) plus a model of solvation, 2 runs (13 to 18 atoms): 157 to 866 s each on 16 vCPUs (AMD EPYC).", "convergence of saddles, with the descents to their ends, by B3LYP-D4 in C-PCM water, in PySCF, 4 runs (18 atoms): 285 to 727 s each on 8 vCPUs (AMD EPYC, Intel Xeon).", "relaxation of the lowest candidates by B3LYP-D4 in C-PCM water, in PySCF, 3 runs (18 atoms): 202 to 205 s each on 8 vCPUs (AMD EPYC, Intel Xeon).", "vibrations by B3LYP-D4 in C-PCM water, in PySCF, 5 runs (18 atoms): 237 to 377 s each on 16 vCPUs (AMD EPYC, Intel Xeon).", "def2-TZVPD single points in PySCF, in four functionals in SMD water, and in ωB97M-V also in C-PCM and a vacuum, 12 runs (2 to 18 atoms): 11 to 336 s each on 4 vCPUs (AMD EPYC).", "relaxation of the lowest candidates by B3LYP-D4 in C-PCM water, in PySCF, 5 runs (2 to 13 atoms): 12 to 172 s each on 4 vCPUs (AMD EPYC).", "vibrations by B3LYP-D4 in C-PCM water, in PySCF, 5 runs (2 to 13 atoms): 7 to 272 s each on 4 vCPUs (AMD EPYC).", "search by a learned potential (OrbMol-v2) plus a model of solvation, 4 runs (2 to 8 atoms): 11 to 243 s each on 4 vCPUs (AMD EPYC)."]}